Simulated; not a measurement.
{"formula": "ZrTi4Te8", "space_group": "R-3m", "property": "electric field gradients and quadrupole couplings", "method": {"name": "r²SCAN+rVV10", "program": "dft", "known_error": "In our tests on 74 crystals, none a known magnet or with a U, 83 quadrupole couplings lay typically 10% from the measured ones, but small ones can be far off, and in four salts with nearly degenerate d orbitals Fe's Mössbauer splittings were mostly 1.6 to 3 times too large."}, "notes": ["The gradients are for atoms at rest. Vzz is the tensor's principal value of largest size. A coupling is the size of eQVzz/h, for the isotope's tabulated quadrupole moment Q (Stone, IAEA, INDC(NDS)-0833, 2021). A site's number counts its element's sites in the structure's order.", "Spin–orbit coupling is left out, which can move the gradients at and beside Te. In our tests it moved some heavy elements' by next to nothing, and Bi's in Bi₂Se₃ by over half.", "The gradients are those of the magnetic state, whose order, uneven filling of the orbitals or slight distortion can give a site a gradient or an asymmetry that the structure's symmetry forbids. Where it makes a site's atoms differ, the largest is given. An NQR line leaves out the hyperfine field of that order, which would split it.", "The remaining notes are on the crystal's structure and ground state.", "r²SCAN+rVV10 can give a metal moments that are too large, or that the real one lacks, and can choose the wrong order."], "caution": "Some of these results are doubtful; see the notes after them.", "structure": {"cell": {"a": 7.811, "c": 19.954}, "sites": [["Zr", "3a", 0, 0, 0], ["Ti", "3b", 0, 0, 0.5], ["Ti", "9d", 0.5, 0, 0.5], ["Te", "6c", 0, 0, 0.2486], ["Te", "18h", 0.1621, 0.8379, 0.5835]], "relaxed_in": "r²SCAN+rVV10", "starting_structure": "a calculated one from the Alexandria database"}, "values": {"sites": {"Zr": {"Vzz_1e21_V_per_m2": 2.73, "asymmetry": 0.0, "isotope": "91Zr", "quadrupole_coupling_size_MHz": 11.6, "highest_NQR_line_MHz": 3.49}, "Ti1": {"Vzz_1e21_V_per_m2": -1.82, "asymmetry": 0.0, "Vzz_axis": "along c", "isotope": "49Ti", "quadrupole_coupling_size_MHz": 10.9, "highest_NQR_line_MHz": 2.33}, "Ti2": {"Vzz_1e21_V_per_m2": -2.7, "asymmetry": 0.36, "Vzz_axis": "at 26° to its shortest bond (to Te)", "isotope": "49Ti", "quadrupole_coupling_size_MHz": 16.1, "highest_NQR_line_MHz": 3.41}, "Te1": {"Vzz_1e21_V_per_m2": -7.36, "asymmetry": 0.0}, "Te2": {"Vzz_1e21_V_per_m2": 2.91, "asymmetry": 0.94}}}, "ground_state": {"method": "r²SCAN+rVV10", "program": "dft", "energy_above_hull_meV_per_atom": 71, "magnetic_order": "ferromagnetic", "kind_of_order_is_decided_in_this_method": false}, "notes_on_the_results": {"notes": ["At Zr, Te1 and Te2, a coarser mesh of k-points may change the gradient by up to a quarter, or by 0.04 × 10²¹ V/m² where it is small.", "Where the asymmetry is near 1, Vzz's sign and axis say little.", "The remaining notes are on the crystal's structure and ground state.", "The magnetic order is undecided, since the lowest states are too close to rank with confidence."]}, "run_times": {"this_property": ["r²SCAN+rVV10 single point with electric field gradients, 2 runs (13 atoms, spin-polarised): 76 s (320 k-points) and 99 s (8×8×8 k-mesh) on 16 vCPUs (Intel Xeon)."]}}